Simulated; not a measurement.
{"formula": "Ti5Ru3", "space_group": "P4/mmm", "property": "relaxed structure and formation energy", "method": {"name": "r²SCAN", "program": "dft", "known_error": "On alloys and other crystals with few anions or none in our tests, it missed measured formation enthalpies by 0.05 eV per atom and volumes by 1.5% on average. Its competing phases and elements may have used one too. Put on one zero, their energies agreed within 0.13 meV per atom in nine of ten, but about one magnetic run in fifty ended in another state."}, "notes": ["A learned potential took the relaxation's first steps, and DFT finished it. No distortion of lower symmetry was looked for, except any that an order of spins or orbitals brings, so the crystal may be unstable against one.", "The hull is built from a list of measured and predicted phases of these elements, in the same method. Most of those were relaxed by a learned potential and then loosely by DFT, which in a few left the potential's cell as it was.", "In our tests the cohesive energies of 22 transition metals missed by 0.4 eV per atom on average, and a compound carries its elements' errors in proportion.", "The states at the Fermi level are averaged over about 0.1 eV.", "A label such as Ti1 counts that element's sites, in the structure's order.", "The formation energy is relative to ω-Ti (lower in r²SCAN than its usual form) and hcp Ru.", "Our list of phases has no other structure of this formula, so none was compared."], "structure": {"cell": {"a": 3.073, "c": 12.664}, "sites": [["Ti", "1a", 0, 0, 0], ["Ti", "2g", 0, 0, 0.2394], ["Ti", "2h", 0.5, 0.5, 0.381], ["Ru", "1b", 0, 0, 0.5], ["Ru", "2h", 0.5, 0.5, 0.1215]], "relaxed_in": "r²SCAN", "before_relaxation": {"source": "a calculated one from the Alexandria database", "space_group": "P4/mmm", "cell": {"a": 3.084, "c": 12.72}, "sites": [["Ti", "1a", 0, 0, 0], ["Ti", "2g", 0, 0, 0.2403], ["Ti", "2h", 0.5, 0.5, 0.3801], ["Ru", "1b", 0, 0, 0.5], ["Ru", "2h", 0.5, 0.5, 0.1219]]}}, "values": {"formation_energy_eV_per_atom": -0.637, "energy_above_hull_meV_per_atom": 8, "cohesive_energy_eV_per_atom": 5.93, "band_gap_eV": 0.0, "states_at_fermi_level_per_eV_per_atom": 0.65, "unenhanced_sommerfeld_coefficient_mJ_per_K2_per_mol_of_atoms": 1.54, "density_g_per_cm3": 7.53, "volume_Å3_per_atom": 14.95, "magnetic_order": "none", "dimensions_of_bonding": 3, "is_polar": false, "nearest_neighbours_Å": {"Ti–Ru": 2.64}, "neighbours": {"Ti1": "8 Ru at 2.66 Å and 6 Ti (2 at 3.03 and 4 at 3.07 Å)", "Ti2": "5 Ru (4 at 2.64 and 1 at 3.30 Å) and 9 Ti (4 at 2.82, 1 at 3.03 and 4 at 3.07 Å)", "Ti3": "5 Ru (4 at 2.64 and 1 at 3.29 Å) and 9 Ti (4 at 2.82, 1 at 3.01 and 4 at 3.07 Å)", "Ru1": "10 Ti (8 at 2.64 and 2 at 3.30 Å) and 4 Ru at 3.07 Å", "Ru2": "9 Ti (4 at 2.64, 4 at 2.66 and 1 at 3.29 Å) and 5 Ru (4 at 3.07 and 1 at 3.08 Å)"}, "lowest_mixture_of_other_formulas": [{"formula": "Ti3Ru2", "space_group": "I4/mmm", "share_of_atoms": 0.625, "formation_energy_eV_per_atom": -0.688, "structure_is_from": "our own calculations"}, {"formula": "Ti2Ru", "space_group": "Cmcm", "share_of_atoms": 0.375, "formation_energy_eV_per_atom": -0.573, "structure_is_from": "OQMD"}], "energy_above_that_mixture_meV_per_atom": 8}, "notes_on_the_results": {"notes": ["The relaxed crystal is itself among the listed phases, one from Alexandria.", "No lower state came from starting with parallel or opposed spins."]}, "run_times": {"relaxation_and_ground_state": ["The learned potential PET-MAD, first guess at the structure, which DFT may not use (8 atoms): 11 s on 4 vCPUs (AMD EPYC).", "r²SCAN single point, 11 runs: from 7 s (8 atoms, 256 k-points, light settings) to 22 s (16 atoms, 128 k-points, spin-polarised, light settings) on 4 vCPUs (AMD EPYC), summing to 2.2 min.", "r²SCAN relaxation (8 atoms, 288 k-points, 5 steps): 17 s on 4 vCPUs (AMD EPYC).", "r²SCAN relaxation (8 atoms, 768 k-points, 4 steps): 6 s on 16 vCPUs (AMD EPYC).", "r²SCAN single point with band energies (8 atoms, 392 k-points, bands at 198 k-points): 14 s on 4 vCPUs (AMD EPYC).", "Together these used 13 vCPU-minutes."]}}